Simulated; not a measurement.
{"formula": "Ba3PbTa2O9", "space_group": "P-3m1", "property": "band gap", "method": {"name": "HSE06, without phonons or spin–orbit coupling, but for the values that name the coupling", "program": "dft", "known_error": "In our tests on 25 oxides of early transition metals to which it gave 2 to 4 eV, HSE06 missed the measured gap, mostly an edge of absorption, by 0.4 eV on average, and was usually too wide."}, "notes": ["The change that spin–orbit coupling makes to the gap is from HSE06 made self-consistent with it."], "structure": {"cell": {"a": 5.935, "c": 7.794}, "sites": [["Ba", "1a", 0, 0, 0], ["Ba", "2d", "1/3", "2/3", 0.2984], ["Pb", "1b", 0, 0, 0.5], ["Ta", "2d", "1/3", "2/3", 0.8385], ["O", "3e", 0.5, 0, 0], ["O", "6i", 0.1763, 0.8237, 0.7101]], "relaxed_in": "r²SCAN", "starting_structure": "a calculated one from the Alexandria database"}, "values": {"band_gap_eV": 3.78, "gap_type": "direct", "valence_top_at": "A", "conduction_bottom_at": "A", "least_direct_gap_eV": 3.78, "band_gap_with_spin_orbit_eV": 3.45, "gap_type_with_spin_orbit": "indirect", "least_direct_gap_with_spin_orbit_eV": 3.64}, "ground_state": {"method": "r²SCAN", "program": "dft", "energy_above_hull_meV_per_atom": 50, "band_gap_eV": 3.0, "band_gap_with_spin_orbit_eV": 2.73, "magnetic_order": "none"}, "run_times": {"this_property": ["HSE06 single point with band energies (15 atoms, 48 k-points, bands at 5 k-points): 41 s on 16 vCPUs (Intel Xeon).", "HSE06 single point (15 atoms, 18 k-points): 15 s on 16 vCPUs (Intel Xeon).", "HSE06+SOC single point (15 atoms, 18 k-points): 67 s on 16 vCPUs (Intel Xeon).", "Together these used 33 vCPU-minutes."]}}